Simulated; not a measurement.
{"material": "amorphous B₀.₆Ba₀.₄O₁.₁₁N₀.₁₂ on Si", "family": "amorphous insulators on silicon, germanium and other cubic channels", "design": {"channel": "Si", "host": "B", "guest": "Ba", "share": 0.4, "nitrogen": 0.1}, "what": "one cell of amorphous B₀.₆Ba₀.₄O₁.₁₁N₀.₁₂", "formula": "Ba20B30N6O56", "method": "Quenched from the melt with the learned potential PET-MAD, which also gave the vibrations, and relaxed with its cell in r²SCAN (our DFT code). The gap with vibrations is from one snapshot, so its difference from the gap at rest is noisy. A gap is at Γ. It passes over one filled level for every 20 anions, and up to as many empty ones that are spread over fewer than ten atoms. The optical permittivity is from r²SCAN in VASP.", "check_against_measurements": {"summary": "This method failed its check, against internal photoemission from one group on 12 channels and photoemission from seven groups on silicon. Between channels, a change in the insulator's conduction edge over the channel's valence edge was 0.68 eV off (root mean square), where 0.5 was allowed and predicting no change gives 0.70. A change of insulator was 0.69 eV off for electrons, against 0.64, and 0.87 for holes, against 0.92. Without silica, both were about twice as far off as predicting no change. Against internal photoemission, the conduction edges of insulators other than silica lay 0.5 eV too low on silicon, on average, and 0.5 eV too high on germanium. Barriers for holes were 0.7 eV too high on average, and Al₂O₃'s and HfO₂'s on silicon 0.9 to 2.3 eV too high. Nine of the alloy channels weren't compared, SiGe among them. The channel's gap, which the barrier for electrons subtracts, is unchecked, as are the density, the permittivity and the bonds.", "properties": {}}, "caveats": ["By our own rule, a cell is partly crystallised if its cations' strongest Bragg peak is over half a perfect crystal's. Glassy ones have 0.15 to 0.4 of it, and some lie between.", "The hybrid's gaps of these glasses can miss those of real films by about 2 eV either way. Silica's is 9.9 eV against a measured 8.9 (Afanas'ev and Stesmans, 2000)."], "quench_ps": 14.7, "partly_crystallised": false, "density_g_cm3": 3.641, "optical_permittivity_zz": 2.653, "gap_ev": {"r2scan": 3.953, "hse06": 4.902, "dielectric_dependent_pbe0": 6.758, "dielectric_dependent_pbe0_with_vibrations": 6.494}, "cations": {"B": {"anions_around": 2.633, "median_bond_angstrom": 1.36}, "Ba": {"anions_around": 7.05, "median_bond_angstrom": 2.779}}, "largest_force_left_ev_angstrom": 0.167, "structure_from_learned_potential": {"lattice_angstrom": [[12.468, 0.0, 0.0], [0.0, 12.468, 0.0], [0.0, 0.0, 12.468]], "sites_fractional": [["O", 0.8724, 0.423, 0.5628], ["O", 0.8471, 0.9084, 0.3727], ["O", 0.4494, 0.9979, 0.43], ["B", 0.8154, 0.451, 0.7801], ["O", 0.0766, 0.9224, 0.9892], ["Ba", 0.2944, 0.3437, 0.0288], ["B", 0.1193, 0.9236, 0.8972], ["O", 0.8296, 0.6078, 0.0672], ["Ba", 0.3584, 0.0556, 0.9743], ["Ba", 0.5379, 0.3701, 0.2564], ["Ba", 0.2111, 0.7105, 0.7457], ["O", 0.4332, 0.917, 0.1065], ["N", 0.228, 0.5534, 0.2182], ["O", 0.5689, 0.0521, 0.0762], ["O", 0.6507, 0.6331, 0.0061], ["Ba", 0.7635, 0.5961, 0.5227], ["B", 0.0615, 0.6218, 0.9776], ["Ba", 0.0111, 0.2239, 0.8518], ["O", 0.6982, 0.4894, 0.3529], ["B", 0.9756, 0.6412, 0.3927], ["O", 0.5972, 0.7568, 0.8163], ["B", 0.9749, 0.8989, 0.0492], ["B", 0.4765, 0.6396, 0.6151], ["B", 0.5402, 0.8352, 0.8421], ["O", 0.5658, 0.2332, 0.5728], ["O", 0.1996, 0.9876, 0.3695], ["O", 0.4541, 0.2041, 0.1081], ["O", 0.6773, 0.9273, 0.5682], ["B", 0.3981, 0.0258, 0.5142], ["Ba", 0.8023, 0.7896, 0.1942], ["N", 0.6957, 0.2379, 0.7123], ["O", 0.7883, 0.5517, 0.7592], ["B", 0.93, 0.3778, 0.64], ["O", 0.6115, 0.8926, 0.1744], ["N", 0.8944, 0.7164, 0.3736], ["O", 0.1945, 0.5071, 0.6833], ["Ba", 0.6456, 0.9909, 0.3615], ["O", 0.2943, 0.8117, 0.3342], ["B", 0.7356, 0.1961, 0.206], ["N", 0.9842, 0.532, 0.3527], ["O", 0.4437, 0.1954, 0.8235], ["B", 0.0695, 0.7737, 0.5073], ["O", 0.3308, 0.3863, 0.2248], ["O", 0.145, 0.4162, 0.4139], ["O", 0.4881, 0.9204, 0.8587], ["Ba", 0.7835, 0.2718, 0.462], ["B", 0.8628, 0.0037, 0.7646], ["B", 0.7485, 0.27, 0.8089], ["B", 0.3239, 0.4928, 0.2491], ["N", 0.084, 0.5663, 0.0652], ["O", 0.9813, 0.2017, 0.4558], ["O", 0.9134, 0.4016, 0.7492], ["B", 0.6796, 0.5664, 0.2782], ["O", 0.0591, 0.67, 0.4669], ["B", 0.5248, 0.2401, 0.4649], ["B", 0.6005, 0.2775, 0.6714], ["O", 0.9906, 0.1574, 0.0559], ["O", 0.6503, 0.669, 0.2939], ["Ba", 0.3287, 0.2638, 0.6348], ["Ba", 0.4689, 0.7235, 0.1995], ["O", 0.643, 0.2175, 0.1387], ["O", 0.7672, 0.093, 0.22], ["Ba", 0.8102, 0.7274, 0.865], ["Ba", 0.1367, 0.0029, 0.5891], ["B", 0.1782, 0.4421, 0.7587], ["B", 0.4723, 0.3005, 0.8244], ["O", 0.7463, 0.3836, 0.8365], ["O", 0.4267, 0.2819, 0.4478], ["O", 0.3818, 0.6749, 0.61], ["O", 0.0439, 0.6713, 0.8917], ["O", 0.9967, 0.8521, 0.4787], ["Ba", 0.8908, 0.4432, 0.1782], ["O", 0.7972, 0.7806, 0.6382], ["B", 0.7394, 0.8559, 0.6044], ["O", 0.3624, 0.6542, 0.8754], ["Ba", 0.5799, 0.5314, 0.8386], ["O", 0.5945, 0.2077, 0.3879], ["O", 0.1546, 0.7938, 0.5698], ["Ba", 0.2632, 0.6228, 0.4395], ["O", 0.1708, 0.3746, 0.8336], ["O", 0.6883, 0.5281, 0.167], ["O", 0.9814, 0.9057, 0.154], ["Ba", 0.2469, 0.2283, 0.3422], ["B", 0.2501, 0.9014, 0.3507], ["O", 0.8042, 0.2052, 0.8744], ["N", 0.3514, 0.0565, 0.604], ["B", 0.1568, 0.5634, 0.145], ["O", 0.7714, 0.9699, 0.7924], ["B", 0.7213, 0.5918, 0.0751], ["O", 0.7877, 0.2812, 0.2465], ["O", 0.4465, 0.377, 0.8951], ["O", 0.0065, 0.2974, 0.6257], ["O", 0.1512, 0.2076, 0.544], ["O", 0.1713, 0.1704, 0.9856], ["B", 0.1001, 0.1705, 0.073], ["B", 0.0649, 0.4706, 0.3859], ["B", 0.3795, 0.6116, 0.9653], ["B", 0.0462, 0.2373, 0.5349], ["O", 0.5682, 0.5993, 0.6213], ["B", 0.9079, 0.8262, 0.4078], ["O", 0.1747, 0.922, 0.8138], ["Ba", 0.5661, 0.0498, 0.7055], ["O", 0.5251, 0.3414, 0.727], ["O", 0.8888, 0.8779, 0.9885], ["Ba", 0.9782, 0.0747, 0.2716], ["Ba", 0.781, 0.0601, 0.0088], ["B", 0.5505, 0.1586, 0.1094], ["O", 0.4021, 0.5447, 0.3055], ["O", 0.1401, 0.1893, 0.1744], ["B", 0.5346, 0.9487, 0.1214], ["O", 0.4023, 0.5675, 0.0524], ["O", 0.9569, 0.0342, 0.7425]]}, "structure_after_r2scan": {"lattice_angstrom": [[12.346, -0.043, 0.414], [-0.043, 12.24, 0.105], [0.414, 0.105, 12.241]], "sites_fractional": [["O", 0.8342, 0.4049, 0.5569], ["O", 0.8371, 0.895, 0.3726], ["O", 0.4833, 0.9638, 0.5465], ["B", 0.8103, 0.4735, 0.7657], ["O", 0.1234, 0.9232, 0.9749], ["Ba", 0.2674, 0.3723, 0.0301], ["B", 0.0501, 0.9139, 0.889], ["O", 0.7915, 0.624, 0.0635], ["Ba", 0.3341, 0.0583, 0.018], ["Ba", 0.5364, 0.3513, 0.2787], ["Ba", 0.2315, 0.7811, 0.7381], ["O", 0.5676, 0.9003, 0.1811], ["N", 0.2288, 0.5492, 0.2311], ["O", 0.5802, 0.0512, 0.0524], ["O", 0.6137, 0.6412, 0.9962], ["Ba", 0.7553, 0.5995, 0.5168], ["B", 0.0901, 0.6225, 0.9932], ["Ba", 0.0278, 0.2516, 0.816], ["O", 0.6832, 0.5027, 0.345], ["B", 0.9809, 0.6298, 0.379], ["O", 0.5686, 0.811, 0.8195], ["B", 0.0276, 0.9061, 0.0448], ["B", 0.4804, 0.672, 0.6107], ["B", 0.4986, 0.8211, 0.8985], ["O", 0.5455, 0.2006, 0.6014], ["O", 0.2131, 0.9923, 0.3627], ["O", 0.4518, 0.1578, 0.1623], ["O", 0.7296, 0.9885, 0.5667], ["B", 0.3901, 0.975, 0.5989], ["Ba", 0.8011, 0.8028, 0.1858], ["N", 0.6894, 0.2241, 0.7214], ["O", 0.7785, 0.5765, 0.7588], ["B", 0.9148, 0.3891, 0.6217], ["O", 0.6903, 0.8956, 0.021], ["N", 0.8972, 0.7034, 0.3588], ["O", 0.2123, 0.5608, 0.6641], ["Ba", 0.6197, 0.9618, 0.373], ["O", 0.3145, 0.818, 0.3205], ["B", 0.736, 0.1751, 0.2197], ["N", 0.9854, 0.5154, 0.352], ["O", 0.4447, 0.1695, 0.8532], ["B", 0.0731, 0.7689, 0.4843], ["O", 0.3332, 0.3786, 0.2232], ["O", 0.1494, 0.406, 0.4161], ["O", 0.4252, 0.8446, 0.9709], ["Ba", 0.791, 0.2082, 0.5007], ["B", 0.8525, 0.0476, 0.7352], ["B", 0.7518, 0.2781, 0.7989], ["B", 0.3252, 0.486, 0.2526], ["N", 0.079, 0.564, 0.087], ["O", 0.0106, 0.195, 0.4475], ["O", 0.9136, 0.4346, 0.7267], ["B", 0.6509, 0.5848, 0.279], ["O", 0.0674, 0.6647, 0.4424], ["B", 0.5189, 0.2064, 0.4876], ["B", 0.5887, 0.2565, 0.6889], ["O", 0.0001, 0.1541, 0.0452], ["O", 0.6342, 0.6906, 0.3007], ["Ba", 0.3248, 0.22, 0.6704], ["Ba", 0.4611, 0.7113, 0.1707], ["O", 0.6421, 0.1982, 0.1593], ["O", 0.7673, 0.0688, 0.2254], ["Ba", 0.7804, 0.7607, 0.8665], ["Ba", 0.1005, 0.9993, 0.5774], ["B", 0.2059, 0.4812, 0.7297], ["B", 0.4705, 0.2778, 0.8543], ["O", 0.7385, 0.3939, 0.8109], ["O", 0.4198, 0.2444, 0.4666], ["O", 0.3996, 0.7274, 0.5881], ["O", 0.0998, 0.6731, 0.9039], ["O", 0.9964, 0.8454, 0.4577], ["Ba", 0.8542, 0.4584, 0.1994], ["O", 0.7871, 0.7991, 0.6193], ["B", 0.7641, 0.8934, 0.5873], ["O", 0.3753, 0.6479, 0.8257], ["Ba", 0.5669, 0.5221, 0.8322], ["O", 0.598, 0.1777, 0.4128], ["O", 0.1552, 0.7935, 0.5454], ["Ba", 0.2738, 0.6219, 0.4526], ["O", 0.204, 0.398, 0.7931], ["O", 0.6374, 0.5484, 0.1668], ["O", 0.0038, 0.9021, 0.1493], ["Ba", 0.2488, 0.2183, 0.3414], ["B", 0.2633, 0.9042, 0.3428], ["O", 0.8258, 0.2303, 0.8595], ["N", 0.3048, 0.996, 0.6648], ["B", 0.1534, 0.5615, 0.1639], ["O", 0.7882, 0.9884, 0.7958], ["B", 0.6825, 0.6062, 0.07], ["O", 0.7905, 0.2604, 0.258], ["O", 0.452, 0.352, 0.9322], ["O", 0.0019, 0.3193, 0.6039], ["O", 0.1525, 0.2089, 0.5693], ["O", 0.1753, 0.1945, 0.9543], ["B", 0.1097, 0.1708, 0.0496], ["B", 0.0695, 0.4582, 0.3852], ["B", 0.3545, 0.6231, 0.9249], ["B", 0.0559, 0.243, 0.533], ["O", 0.5592, 0.6109, 0.6281], ["B", 0.9061, 0.814, 0.3955], ["O", 0.0644, 0.9192, 0.7834], ["Ba", 0.5779, 0.0203, 0.7387], ["O", 0.5144, 0.3237, 0.7479], ["O", 0.9523, 0.8956, 0.9588], ["Ba", 0.9791, 0.0758, 0.2654], ["Ba", 0.8094, 0.0787, 0.0009], ["B", 0.5531, 0.1343, 0.1281], ["O", 0.4067, 0.5358, 0.3038], ["O", 0.1617, 0.1682, 0.1473], ["B", 0.6115, 0.9426, 0.0862], ["O", 0.3423, 0.589, 0.0218], ["O", 0.9229, 0.0996, 0.6755]]}, "run_times": ["r²SCAN and HSE06 on the channel's crystal in our DFT code (8 atoms): 26 s on 16 vCPUs (Intel Xeon).", "melt, quench and vibrations of the glass with PET-MAD, 6 runs (112 atoms): 2,874 to 3,070 s each on 4 vCPUs (AMD EPYC).", "r²SCAN relaxation of the glass in our DFT code, 6 runs (112 atoms): 888 to 1,437 s each on 16 vCPUs (Intel Xeon).", "levels of the glass in our DFT code, once with HSE06 and twice with dielectric-dependent PBE0, 6 runs (112 atoms): 399 to 1,462 s each on 16 vCPUs (Intel Xeon).", "melt and quench of the insulator on the channel with PET-MAD, 10 runs (233 atoms): 581 to 1,545 s each on 16 vCPUs (AMD EPYC, Intel Xeon).", "r²SCAN relaxation of the stack in our DFT code, 10 runs (233 atoms): 150 to 557 s each on 16 vCPUs (AMD EPYC, Intel Xeon)."]}